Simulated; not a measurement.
{"formula": "Na2Cu2NpSe4", "space_group": "C2/m", "property": "effective masses", "method": {"name": "r²SCAN without spin–orbit coupling or phonons, as the bare bands' conductivity masses, averaged over each edge's carriers at 300 K", "program": "The DFT code and BoltzTraP2 26.3.1", "known_error": "We have no test on magnets or on bands as narrow as its electrons', whose masses depend strongly on the functional, and whose real carriers often hop as small polarons."}, "notes": ["A carrier's mass is the harmonic mean over directions.", "The distance to the next band is the least at one k-point, among the states within 0.1 eV of the edge.", "The masses are averaged over magnetic domains.", "The moments are held in their order, which a real crystal may have lost at 300 K. Another order, even of nearly the same energy, can halve or double a heavy mass.", "In reality an actinide's 5f bands are much changed by spin–orbit coupling and by correlation, which are left out, so the figures for any edge that is made of them are only a rough guide.", "The remaining notes are on the crystal's structure and ground state.", "A partly filled 5f shell has several states in r²SCAN, and a calculation can end in one that is up to 0.1 eV per atom above the lowest, with another gap and another ranking of the magnetic orders.", "The ground state's moments on neptunium are the spins alone, without the orbital moments that spin–orbit coupling brings. The real moments on neptunium, and their order, may be quite different, or they may vanish.", "r²SCAN puts the filled 5f levels of neptunium too high and the empty ones too low, so the real gap may be much wider than r²SCAN's.", "r²SCAN can choose the wrong magnetic order, or give one to a crystal that really has none."], "caution": "Some of these results are doubtful; see the notes after them.", "values": {"electron_mass_mₑ": 4.4, "electron_masses_by_direction_mₑ": {"at 2° from a": 2.9, "along b": 3.7, "at 2° from the normal to the ab plane": 14}, "electron_density_of_states_mass_mₑ": 5.1, "effective_density_of_conduction_states_at_300_K_per_cm3": 2.9e+20, "distance_to_the_next_conduction_band_of_its_spin_eV": 0.0, "hole_mass_mₑ": 0.99, "hole_masses_by_direction_mₑ": {"along b": 0.36, "at 2° from [10−1]": 5.8, "at 24° from the normal to the ab plane": 13}, "hole_density_of_states_mass_mₑ": 2.3, "effective_density_of_valence_states_at_300_K_per_cm3": 8.9e+19, "distance_to_the_next_valence_band_of_its_spin_eV": 0.42}, "structure": {"cell": {"a": 14.564, "b": 4.007, "c": 7.553, "beta": 113.4}, "sites": [["Na", "4i", 0.1338, 0, 0.5679], ["Cu", "4i", 0.3145, 0, 0.0065], ["Np", "2a", 0, 0, 0], ["Se", "4i", 0.2101, 0, 0.203], ["Se", "4i", 0.4849, 0, 0.2541]], "relaxed_in": "r²SCAN", "starting_structure": "a calculated one from the Open Quantum Materials Database"}, "ground_state": {"method": "r²SCAN", "program": "dft", "energy_above_hull_meV_per_atom": 0, "magnetic_order": "antiferromagnetic"}, "notes_on_the_results": {"notes": ["The gap of these bands, 0.46 eV, is well under HSE06's, 1.18, so their edges may be other states than the real ones, or have other shapes.", "The magnetic cell is twice as large as the crystal's primitive cell. That folds the bands, so the next band can be the same one, brought from another wavevector.", "The remaining notes are on the crystal's structure and ground state.", "The ground state's band edges weren't searched for again with spin–orbit coupling, so its gap with that may be too wide."]}, "run_times": {"this_property": ["r²SCAN single point with band energies, 5 runs (18 atoms, 120 k-points, spin-polarised): from 9.1 min (bands at 76 k-points) to 15 min (bands at 320 k-points) on 16 vCPUs (Intel Xeon), summing to 62 min.", "BoltzTraP2, band interpolation and Boltzmann transport (18 atoms, 10 bands, 615 irreducible k-points): 9 s on 4 vCPUs (AMD EPYC).", "Together these used 17 vCPU-hours."]}}